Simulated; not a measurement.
{"formula": "CdZnTe2", "space_group": "P3m1", "property": "surface energy and band edges", "of": {"face": "(1 0 -1 0)", "terminations": ["CdTe, with ZnTe at 1.28 Å beneath it as cut", "ZnTe, with CdTe at 1.28 Å beneath it as cut"]}, "method": {"name": "r²SCAN+rVV10 on a slab, with HSE06 for the band edges that are marked so", "program": "dft", "known_error": "In our tests on ten faces, ionisation energies were on average 0.4 eV off in HSE06 and 0.8 in r²SCAN, and up to 1.1 and 1.7 too low (MgO), and seven faces' affinities 0.3 and 0.4 eV off on average, and up to 0.9 and 1.2; the surface energy is untested."}, "notes": ["The cut breaks 3.1 Cd–Te (2.79 Å) and 3.1 Zn–Te (2.69 Å) bonds per nm², for the two new faces together.", "The slab's two sides differ, so its energy and stress are their means, and any pair of numbers is in the order of the terminations.", "The slab is bare and stoichiometric. A learned potential (PET-OMat) chose its cut and starting positions, from which r²SCAN+rVV10 relaxed it, with its middle held. A reconstruction may have been missed.", "The remaining notes are on the crystal's structure and ground state.", "The gap in r²SCAN+rVV10 is typically 20 to 30% too narrow, by our tests.", "With spin–orbit coupling a gap in r²SCAN+rVV10 is usually too narrow, so it needn't be nearer the real one than the gap without."], "values": {"mean_surface_energy_J_per_m2": 0.33, "ionisation_energy_eV": [5.28, 5.42], "electron_affinity_eV": [4.04, 4.18], "ionisation_energy_hse06_eV": [5.52, 5.66], "electron_affinity_hse06_eV": [3.83, 3.97], "mean_tensile_surface_stress_averaged_over_directions_N_per_m": 0.3, "outer_atoms_move_out_from_slab_middle_A": [{"Cd": -0.6, "Te": 0.0}, {"Zn": -0.73, "Te": 0.41}]}, "structure": {"cell": {"a": 4.434, "c": 7.355}, "sites": [["Cd", "1a", 0, 0, 0], ["Zn", "1b", "1/3", "2/3", 0.4924], ["Te", "1a", 0, 0, 0.3819], ["Te", "1b", "1/3", "2/3", 0.8508]], "relaxed_in": "r²SCAN+rVV10", "starting_structure": "a calculated one from the Alexandria database", "slab": {"atoms": 24, "thickness_A": 23.0, "surface_cell": {"a": 4.43, "b": 7.36, "gamma": 90.0}}}, "ground_state": {"method": "r²SCAN+rVV10", "program": "dft", "energy_above_hull_meV_per_atom": 25, "magnetic_order": "none"}, "notes_on_the_results": {"notes": ["The values leave out spin–orbit coupling, which takes the crystal's gap from 1.25 to 0.98 eV, and can move both band edges.", "The remaining notes are on the crystal's structure and ground state.", "Another structure of this formula, one from the Materials Project in space group I-42d, lies 22 meV per atom below the crystal."]}, "run_times": {"this_property": ["The learned potential PET-OMat, first guess at the structure, which DFT may not use (4 atoms): 12 s on 4 vCPUs (Intel Xeon).", "The learned potential PET-OMat, screening and relaxations of candidate slabs, 3 runs (at most 128 atoms): from 29 s (1 face) to 2.5 min (12 faces) on 16 vCPUs, summing to 3.8 min.", "r²SCAN+rVV10 relaxation in a fixed cell, 8 runs (cell with vacuum): from 20 s (16 atoms, 12 k-points, 6 steps) to 2.4 min (64 atoms, 9 k-points, 5 steps) on 16 vCPUs (AMD EPYC), summing to 9.1 min.", "r²SCAN+rVV10 single point, 17 runs: from 18 s (24 atoms, 15 k-points, cell with vacuum) to 5.8 min (64 atoms, 42 k-points, cell with vacuum) on 16 vCPUs (AMD EPYC), summing to 28 min.", "r²SCAN+rVV10 single point, 7 runs: from 9 s (4 atoms, 99 k-points) to 40 s (28 atoms, 4 k-points, cell with vacuum) on 4 vCPUs (AMD EPYC), summing to 2.5 min.", "r²SCAN+rVV10 single point with band energies, 4 runs (cell with vacuum): from 53 s (24 atoms, 15 k-points, bands at 26 k-points) to 3.4 min (64 atoms, 12 k-points, bands at 14 k-points) on 16 vCPUs (AMD EPYC), summing to 9.1 min.", "r²SCAN+rVV10 single point with band energies, 2 runs (4 atoms, bands at 1 k-point): 7 s (144 k-points) and 7 s (75 k-points) on 4 vCPUs (AMD EPYC).", "HSE06 single point (4 atoms, 144 k-points): 12 s on 16 vCPUs (AMD EPYC).", "HSE06 single point, 2 runs (cell with vacuum): 4.3 min (16 atoms, 6 k-points) and 16 min (28 atoms, 4 k-points) on 16 vCPUs (AMD EPYC).", "HSE06 single point, 2 runs (48 atoms, 4 k-points, cell with vacuum): 32 to 57 min each on 32 vCPUs (AMD EPYC).", "Together these used 66 vCPU-hours.", "These runs were for 5 cuts of its faces together."]}}